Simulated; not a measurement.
{"formula": "Ca2Cu5Zn5", "space_group": "Pmmm", "property": "Bader charges", "method": {"name": "r²SCAN, with Bader's analysis of the density", "program": "our DFT code", "known_error": "In our tests on over 100 crystals, our DFT code's and VASP's mean charges of an element differed by 0.01 e in the median, and by about 0.3 e at most, in perchlorates, where our DFT code's match a calculation with all the electrons."}, "notes": ["Sites are numbered by element in the order of the structure's list, and are given only where an element's atoms differ by 0.05 e or more.", "A Bader charge is not an oxidation state: in a salt it's usually smaller, and in an alloy it also counts how the atoms share the space.", "Our own script averages the atoms' charges, and gives any maximum of the density on a bond between two like atoms of a non-metal or metalloid to those atoms.", "Electrons between the atoms, as in an electride, count as an atom's unless the density has a maximum there."], "structure": {"cell": {"a": 4.059, "b": 5.174, "c": 9.059}, "sites": [["Ca", "1a", 0, 0, 0], ["Ca", "1g", 0, 0.5, 0.5], ["Cu", "1d", 0.5, 0, 0.5], ["Cu", "4v", 0.5, 0.2479, 0.2511], ["Zn", "1f", 0.5, 0.5, 0], ["Zn", "2q", 0, 0, 0.3333], ["Zn", "2r", 0, 0.5, 0.1737]], "relaxed_in": "r²SCAN", "starting_structure": "a calculated one from the Alexandria database"}, "values": {"mean_charges_e": {"Ca": 1.39, "Cu": -0.37, "Zn": -0.18}, "charges_of_unlike_sites_e": {"Zn1": -0.21, "Zn2": -0.14, "Zn3": -0.21}, "mean_basin_volumes_Å3": {"Ca": 13.7, "Cu": 16.6, "Zn": 15.9}}, "ground_state": {"method": "r²SCAN", "program": "our DFT code", "energy_above_hull_meV_per_atom": 4, "magnetic_order": "none"}, "run_times": {"this_property": ["Our DFT code, r²SCAN single point with Bader charges (12 atoms, 448 k-points): 64 s on 4 vCPUs (Intel Xeon)."]}}